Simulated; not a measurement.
{"formula": "Y3Mg3IrCuGa", "space_group": "P-6", "property": "Mössbauer parameters", "of": {"nucleus": "193Ir"}, "method": {"name": "r²SCAN", "program": "dft", "known_error": "These runs use's own PAW data, which differ from the ground state's."}, "notes": ["Spin–orbit coupling is left out, which can move the gradients at and beside Ir. In our tests it moved some heavy elements' by next to nothing, and Bi's in Bi₂Se₃ by over half."], "structure": {"cell": {"a": 7.589, "c": 3.896}, "sites": [["Y", "3j", 0.3112, 0.0713, 0], ["Mg", "3k", 0.088, 0.663, 0.5], ["Ir", "1b", 0, 0, 0.5], ["Cu", "1c", "1/3", "2/3", 0], ["Ga", "1f", "2/3", "1/3", 0.5]], "relaxed_in": "r²SCAN", "starting_structure": "a calculated one from the Open Quantum Materials Database"}, "values": {"sites": {"Ir": {"isomer_shift_mm_per_s": 2.2, "quadrupole_splitting_mm_per_s": 4.4, "Vzz_1e21_V_per_m2": 28.6, "asymmetry": 0, "Vzz_axis": "along c"}}}, "ground_state": {"method": "r²SCAN", "program": "dft", "energy_above_hull_meV_per_atom": 10, "magnetic_order": "none"}, "notes_on_the_results": {"notes": ["The parameters are for atoms at rest. Velocities are for the γ ray of 73 keV. The splitting has the sign of eQVzz, for the ground level's tabulated quadrupole moment Q of +751 mb (Stone, IAEA, INDC(NDS)-0833, 2021).", "By Löwdin's projections in the DFT code, Ir's d orbitals hold 8.28 electrons, and dxy + dx²−y² − (dxz + dyz)/2 − dz² is +0.05, with z along the axis of Vzz. These counts move charge from anions to cations, so they compare only between sites with like neighbours, and to about 0.03 electron. A positive imbalance makes Vzz more positive, but uneven p orbitals, which aren't counted, often outweigh it.", "The isomer shift is against Ir metal, from the density at the nucleus by a straight line that is fitted to the measured shifts of 7 sites. So few sites make the known error itself unsure, and five of them are complex ions, which we calculated in salts of our own choice."]}, "run_times": {"this_property": ["r²SCAN single point with electric field gradients (9 atoms, 2,541 k-points): 2.8 min on 4 vCPUs (Intel Xeon).", "r²SCAN single point with electric field gradients on a coarser k-mesh as a check (9 atoms, 1,200 k-points): 2.0 min on 4 vCPUs (Intel Xeon).", "r²SCAN single point (9 atoms, 637 k-points): 41 s on 4 vCPUs (AMD EPYC).", "Together these used 22 vCPU-minutes."]}}